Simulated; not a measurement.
{"formula": "WOCl4", "space_group": "I4", "property": "spontaneous polarisation and its reversal", "method": {"name": "r²SCAN+rVV10, by the Berry phase along a path from a relaxed non-polar structure, at 0 K", "program": "The DFT code, with our own scripts for that structure, the path, the branch and the barrier", "known_error": "In our tests on 22 ferroelectric phases, the polarisation at 0 K was typically 28% from the one measured at finite temperature and usually too high, by half or more in all five with barriers under 5 meV per atom. At worst it was 6.6 times the measured one in SrBi₂Ta₂O₉ and 3.5 times in Sn₂P₂S₆, or 1.9 and 2.3 times other published values, which we took up only after seeing those misses. No measurement tests the barrier or the field."}, "notes": ["The polarisation is the change from the reference, a non-polar structure halfway to the reversed crystal, on the one branch that the Berry phase follows over 5 points of a path from there to the crystal, which are interpolated and not relaxed. It is the charge that this route carries, and one that moves other atoms, or turns whole molecules, can give another size or the opposite sign.", "The reference was relaxed with its symmetry held, and is given with its own axes, origin and order of sites.", "The shifts of the crystal's sites run from the reference to the crystal, and are measured from the mean of the O atoms.", "The reference is the top of the path. Another route could be easier.", "The ideal field comes from the path's steepest slope of the energy against the polarisation, with the whole crystal turning over at once. Real crystals switch at far lower fields, by moving the walls between domains, if they don't break down first.", "References were sought only in the crystal's primitive cell. An antipolar order that needs a larger cell wasn't tried, and could lie far lower, even below the crystal.", "The values leave out spin–orbit coupling.", "The remaining notes are on the crystal's structure and ground state.", "The gap of a halide in r²SCAN+rVV10 is typically 25 to 35% too narrow, by our tests."], "caution": "Some of these results are doubtful; see the notes after them.", "values": {"spontaneous_polarisation_μC_per_cm2": 27.1, "switching_barrier_upper_bound_meV_per_atom": 17.6, "polar_well_depth_upper_bound_meV_per_atom": 17.6, "ideal_switching_field_upper_bound_MV_per_cm": 7.3, "its_components_along_the_axes_μC_per_cm2": {"c": 27.1}, "quanta_between_branches_μC_per_cm2": {"c": 45.1}, "shifts_along_the_polarisation_Å": {"W": 0.22, "O": 0.0, "Cl": -0.07}, "reference_band_gap_eV": 1.94, "reference_energy_above_the_crystal_meV_per_atom": 17.6, "reference_structure": {"space_group": "I4/m", "cell": {"a": 8.532, "c": 3.756}, "sites": [["W", "2a", 0, 0, 0], ["O", "2b", 0, 0, 0.5], ["Cl", "8h", 0.0708, 0.2598, 0]]}}, "structure": {"cell": {"a": 8.429, "c": 3.901}, "sites": [["W", "2a", 0, 0, 0], ["O", "2a", 0, 0, 0.4438], ["Cl", "8c", 0.0705, 0.7396, 0.9256]], "relaxed_in": "r²SCAN+rVV10", "starting_structure": "a measured one from the Crystallography Open Database"}, "ground_state": {"method": "r²SCAN+rVV10", "program": "dft", "energy_above_hull_meV_per_atom": 0, "magnetic_order": "none"}, "notes_on_the_results": {"notes": ["The path has a gap at every point that was calculated.", "The search went on to far references, which take a large shear, or a shift of over 1.2 Å for some atom or 0.56 Å as a root mean square, but any that DFT was given couldn't be relaxed, or changed too far as it relaxed.", "The remaining notes are on the crystal's structure and ground state.", "Learned potentials relaxed some other structures of this formula and put them higher, and DFT didn't calculate them, so one may still be lower."]}, "run_times": {"this_property": ["r²SCAN+rVV10 relaxation (6 atoms, 81 k-points, 8 steps): 11 s on 4 vCPUs (AMD EPYC).", "r²SCAN+rVV10 relaxation, 4 runs (6 atoms): from 6 s (320 k-points, 2 steps) to 38 s (700 k-points, 6 steps) on 16 vCPUs (AMD EPYC), summing to 84 s.", "r²SCAN+rVV10 single point with band energies, 3 runs (6 atoms, 81 k-points): from 5 s (bands at 25 k-points) to 8 s (bands at 80 k-points) on 4 vCPUs (AMD EPYC), summing to 20 s.", "r²SCAN+rVV10 single point with Berry-phase polarisation, 5 runs (6 atoms, 9×9×9 k-mesh): 15 to 19 s each on 4 vCPUs (AMD EPYC), summing to 88 s.", "Together these used 30 vCPU-minutes."]}}